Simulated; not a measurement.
{"formula": "VS2", "space_group": "R-3m", "property": "one free layer's structure and bands, and the energy to peel it off the crystal", "method": {"name": "r²SCAN+rVV10, with HSE06 for the gap that is marked so", "program": "dft", "known_error": "Layers with moments or a Hubbard U are all but untested against measurement, and in our tests of r²SCAN+rVV10 on others its exfoliation energies lay within the wide scatter of measurements for three crystals and 35% under the one measurement for a fourth, the gaps of 11 monolayers were on average a fifth narrower than tunnelling spectra give on a substrate (which itself narrows them), and the ionisation energies of three dichalcogenides were within 0.15 eV of the usual values on a substrate, so that with the narrow gaps their affinities came out 0.4 to 0.6 eV too large, while wide-gap BN's ionisation energy was 1.5 eV too small. Those tests were all without HSE06."}, "notes": ["The layer's values leave out spin–orbit coupling.", "The free layer keeps the order of spins that it has within the crystal, and no other was tried.", "The shortest contact between the crystal's layers is S–S.", "The layer was relaxed with about 14 Å of vacuum between its images, keeping its symmetry, and wasn't tested for distortions or unstable vibrations. Its cell is converged to about 0.3% by its stress, with any steps made between relaxations in fixed cells.", "The space group and the ground state are the bulk crystal's, as are the sizes of the errors in the later notes, though their warnings about the method hold for the layer too.", "The remaining notes are on the crystal's structure and ground state.", "r²SCAN+rVV10 can give a metal moments that are too large, or that the real one lacks, and can choose the wrong order."], "caution": "Some of these results are doubtful; see the notes after them.", "structure": {"free_layer": {"layer_group_in_its_standard_setting": "p-3m1", "cell": {"a": 3.247, "b": 3.247, "gamma": 120.0}, "columns": ["element", "x", "y", "height_Å", "moment_within_its_sphere_μB"], "atoms": [["V", 0.0, 0.0, 0.0, 1.05], ["S", 0.3333, 0.6667, -1.427, -0.1], ["S", 0.6667, 0.3333, 1.427, -0.1]], "relaxed_in": "r²SCAN+rVV10"}, "bulk_crystal": {"cell": {"a": 3.247, "c": 17.826}, "sites": [["V", "3a", 0, 0, 0], ["S", "6c", 0, 0, 0.2533]], "relaxed_in": "r²SCAN+rVV10", "starting_structure": "a calculated one from the Alexandria database"}}, "values": {"exfoliation_energy_meV_per_Å2": 21.4, "exfoliation_energy_meV_per_atom": 65, "exfoliation_energy_from_a_better_stacking_meV_per_Å2": 23.8, "layer_band_gap_eV": 0.1, "layer_gap_is_direct": false, "layer_least_direct_gap_within_one_spin_eV": 0.42, "layer_valence_top_at": "Γ", "layer_conduction_bottom_at": "M", "layer_band_gap_hse06_eV": 0.58, "layer_ionisation_energy_eV": 5.72, "layer_electron_affinity_eV": 5.63, "layer_magnetic_order": "ferromagnetic", "layer_net_moment_μB_per_formula_unit": 1.0, "layer_thickness_between_outermost_nuclei_Å": 2.85, "layer_strain_when_freed_percent": 0.0, "layer_spacing_in_the_crystal_Å": 5.94, "shortest_contact_between_layers_Å": 3.61}, "ground_state": {"method": "r²SCAN+rVV10", "program": "dft", "energy_above_hull_meV_per_atom": 34, "magnetic_order": "ferromagnetic", "kind_of_order_is_decided_in_this_method": false}, "notes_on_the_results": {"notes": ["Those differ slightly, which adds to the error of any difference between the runs, and can by itself fail a check.", "By an estimate from runs of rigid layers, the crystal would gain 2.4 meV/Å² by sliding its layers to another stacking.", "The edges of the layer's gap belong to opposite spins.", "Where the edges lie is less sure than the gap, since other valleys may come close.", "In HSE06, by the DFT code, at the same positions and without spin–orbit coupling, the layer's gap is 0.58 eV. The crystal's gap in HSE06 is 0.43 eV.", "r²SCAN can give a metal moments that the real one lacks, so the layer's may be false, and so may the gap that it has with them.", "The remaining notes are on the crystal's structure and ground state.", "Another structure of this formula, one from the Materials Project in space group P6_3/mmc, lies 20 meV per atom below the crystal.", "The magnetic order is undecided, since the lowest states are too close to rank with confidence.", "The V ions lie on a symmetry axis and, by a rough count from the net moment, may have their d level partly filled, and no run started from a Jahn–Teller distortion that alternates from ion to ion. So r²SCAN+rVV10 could have missed a gap that needs such a distortion, or an order of the orbitals or charges.", "The ground state's bands, in r²SCAN+rVV10, touch or overlap only slightly, and that functional can close a real gap."]}, "run_times": {"this_property": ["r²SCAN+rVV10 single point, 6 runs (3 atoms, spin-polarised): from 5 s (100 k-points, cell with vacuum) to 38 s (3,179 k-points) on 4 vCPUs, summing to 2.0 min.", "r²SCAN+rVV10 single point (3 atoms, 3,179 k-points, spin-polarised): 21 s on 16 vCPUs (AMD EPYC).", "r²SCAN+rVV10 relaxation in a fixed cell, 2 runs (3 atoms, 289 k-points, spin-polarised, cell with vacuum): 7 s (2 steps) and 7 s (3 steps) on 16 vCPUs (AMD EPYC).", "r²SCAN+rVV10 single point with band energies (3 atoms, 100 k-points, bands at 172 k-points, spin-polarised, cell with vacuum): 15 s on 16 vCPUs (AMD EPYC).", "r²SCAN+rVV10 single point with band energies (3 atoms, 100 k-points, bands at 35 k-points, spin-polarised, cell with vacuum): 10 s on 4 vCPUs (Intel Xeon).", "HSE06 single point with band energies, 6 runs (3 atoms, spin-polarised): from 16 s (98 k-points, bands at 4 k-points, cell with vacuum) to 31 s (432 k-points, bands at 7 k-points) on 16 vCPUs (AMD EPYC), summing to 2.1 min.", "PBEsol+U single point, 4 runs (3 atoms, spin-polarised): from 2 s (49 k-points) to 11 s (25 k-points, cell with vacuum) on 4 vCPUs, summing to 21 s.", "PBEsol+U search for the lowest filling of the orbitals, 2 runs (3 atoms, spin-polarised, light settings): 9 s (49 k-points) and 14 s (25 k-points, cell with vacuum) on 4 vCPUs (AMD EPYC).", "PBEsol+U single point, 4 runs (3 atoms, spin-polarised): from 5 s to 6 s (both of those: 25 k-points, cell with vacuum) on 4 vCPUs, summing to 21 s.", "Together these used 61 vCPU-minutes."]}}